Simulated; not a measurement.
{"formula": "Ba8NiCu2", "space_group": "C2/m", "property": "plasma frequency and Fermi velocity", "method": {"name": "r²SCAN+rVV10", "program": "The DFT code and BoltzTraP2 26.3.1", "known_error": "In our tests on 28 metals, its plasma frequencies missed the measured ones by 13% in the median and were mostly too high, most of all in the magnets Fe and FeSn, at 1.7 and 2.6 times the measured."}, "notes": ["BoltzTraP2 interpolated the bands from 2213 irreducible k-points. The sums over the Fermi surface are at 300 K, without spin–orbit coupling. The plasma frequency is Drude's, unscreened. All electrons are taken to have one mean free path λ, which isn't calculated. Correlations that make electrons heavier are left out.", "These are the figures of the magnetic order that is given, and can change much with that order.", "The remaining notes are on the crystal's structure and ground state.", "r²SCAN+rVV10 can give a metal moments that are too large, or that the real one lacks, and can choose the wrong order."], "caution": "The crystal's structure or ground state is in some doubt; see the notes after the results.", "structure": {"cell": {"a": 14.889, "b": 8.488, "c": 8.367, "beta": 91.42}, "sites": [["Ba", "4i", 0.198, 0, 0.8883], ["Ba", "4i", 0.2844, 0, 0.403], ["Ba", "8j", 0.0364, 0.2462, 0.2483], ["Ni", "2a", 0, 0, 0], ["Cu", "4i", 0.079, 0, 0.5402]], "relaxed_in": "r²SCAN+rVV10", "starting_structure": "a calculated one from the Alexandria database"}, "values": {"plasma_frequency_eV": 1.44, "rms_fermi_velocity_1e5_m_per_s": 2.23, "resistivity_times_mean_free_path_1e-16_ohm_m2": 57.7, "lowest_plasma_frequency_eV": 1.33, "highest_plasma_frequency_eV": 1.49, "resistivity_times_mean_free_path_along_best_axis_1e-16_ohm_m2": 54.0, "resistivity_times_mean_free_path_along_worst_axis_1e-16_ohm_m2": 63.7, "spin_polarisation_of_current_percent": -21}, "ground_state": {"method": "r²SCAN+rVV10", "program": "dft", "energy_above_hull_meV_per_atom": 67, "magnetic_order": "ferromagnetic", "kind_of_order_is_decided_in_this_method": false}, "notes_on_the_results": {"notes": ["The plasma frequency is 1.49 eV along b, 1.48 at 20° from [101] and 1.33 at 11° from [10−1], with a root mean square of 1.44.", "The resistivity times λ is 54.0 × 10⁻¹⁶ Ω m² along b, 56.2 at 18° from [101] and 63.7 at 14° from [10−1], with a harmonic mean of 57.7.", "The mean plasma frequency is 0.90 eV for the majority spin and 1.12 eV for the minority spin, which add in squares. In these sums the two spins have 0.26 and 0.50 states per eV and atom, with root-mean-square velocities of 2.39 and 2.14 × 10⁵ m/s. With one relaxation time, the current's spin polarisation is 21%, in favour of the minority spin.", "The remaining notes are on the crystal's structure and ground state.", "The magnetic order is undecided, since no order with opposed spins was tried."]}, "run_times": {"this_property": ["r²SCAN+rVV10 single point with band energies, 13 runs (11 atoms, 180 k-points, spin-polarised): from 69 s (bands at 46 k-points) to 2.5 min (bands at 554 k-points) on 16 vCPUs (AMD EPYC), summing to 27 min.", "BoltzTraP2, band interpolation and Boltzmann transport, 5 runs (11 atoms, 15 bands): from 4 s (124 irreducible k-points) to 34 s (2,213 irreducible k-points) on 4 vCPUs (AMD EPYC), summing to 57 s.", "Together these used 7.2 vCPU-hours."]}}